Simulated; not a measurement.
{"formula": "SrLaAuO3", "space_group": "Cmcm", "property": "phonon spectrum", "method": {"name": "harmonic phonons by finite displacements in r²SCAN", "program": "Our DFT code for the forces and phonopy 4.13 for the interpolation, with our own scripts for the force constants and sums", "known_error": "In our tests of r²SCAN, 11 of 136 crystals with a measured structure had an imaginary mode, and in 7 crystals whose lowest mode was at 20i to 73i cm⁻¹, VASP's lay within 9 cm⁻¹ of it."}, "notes": ["The force constants are from frozen waves at 6 distinct wavevectors, on a superlattice that is at least 7 Å across.", "The LO–TO splitting is from Born charges and ε∞ found by perturbation theory in our DFT code with r²SCAN.", "The optical frequencies at Γ are without the shift of the longitudinal modes.", "The zone's boundary is listed only where a wave doubles the cell.", "The dispersion's lines are in the reciprocal axes of the conventional cell, and run from Γ up to the wave that doubles the primitive cell. A point with * is interpolated, which is least sure for the lowest branches, and can make a real mode imaginary. At ζ = 0 the longitudinal modes have their shift for that direction. On a superlattice under 10 Å across, a low mode with * can be off by half or more, as one was in our test of HfVGe.", "A negative frequency is an imaginary one.", "Wavevectors q are in the reciprocal axes of the conventional cell. After ≡ comes the shortest equivalent one.", "The values leave out spin–orbit coupling.", "The remaining notes are on the crystal's structure and ground state.", "In our tests on compounds of Rh, Ir, Pd, Pt or Au with oxygen or a halogen, the gap in r²SCAN was typically 30 to 50% narrower than HSE06's, which may itself be too wide.", "With spin–orbit coupling a gap in r²SCAN is usually too narrow, so it needn't be nearer the real one than the gap without."], "caution": "Some of these results are doubtful; see the notes after them.", "structure": {"cell": {"a": 3.955, "b": 13.346, "c": 8.672}, "sites": [["Sr", "4c", 0, 0.3208, 0.25], ["La", "4a", 0, 0, 0], ["Au", "4c", 0, 0.623, 0.25], ["O", "4c", 0, 0.9254, 0.25], ["O", "8f", 0, 0.3834, 0.52]], "relaxed_in": "r²SCAN", "starting_structure": "a calculated one from the Open Quantum Materials Database"}, "values": {"has_imaginary_modes": true, "most_imaginary_frequency_cm-1": -27, "most_imaginary_at": "q = (1, 0, 0) ≡ (0, 1, 0)", "highest_frequency_cm-1": 665, "optical_frequencies_at_gamma_cm-1": [28, 72, 76, 80, 81, 96, 96, 103, 120, 128, 137, 142, 149, 150, 191, 196, 200, 240, 255, 258, 289, 300, 309, 317, 320, 329, 333, 381, 455, 566, 596, 617, 639], "highest_longitudinal_frequency_at_gamma_cm-1": 665, "frequencies_at_zone_boundary_cm-1": {"q = (1, 0, 0) ≡ (0, 1, 0)": [-27, 35, 59, 65, 70, 71, 75, 78, 83, 86, 106, 122, 128, 130, 133, 149, 153, 201, 205, 236, 238, 260, 273, 277, 286, 314, 318, 323, 331, 399, 420, 455, 570, 591, 624, 628], "q = (0, 0, 1/2)": [18, 18, 43, 43, 84, 84, 89, 89, 93, 93, 115, 115, 128, 128, 141, 141, 180, 180, 211, 211, 220, 220, 281, 281, 311, 311, 324, 324, 340, 340, 454, 454, 607, 607, 654, 654], "q = (1/2, 1/2, 0)": [52, 74, 75, 76, 80, 80, 87, 91, 110, 115, 118, 121, 135, 135, 169, 173, 189, 197, 205, 210, 246, 250, 270, 281, 288, 299, 306, 327, 357, 376, 384, 487, 563, 564, 614, 622], "q = (1, 0, 1/2) ≡ (0, 1, 1/2)": [55, 55, 55, 55, 69, 69, 78, 78, 91, 91, 117, 117, 121, 121, 132, 132, 184, 184, 214, 214, 249, 249, 279, 279, 314, 314, 326, 326, 340, 340, 468, 468, 607, 607, 618, 618], "q = (1/2, 1/2, 1/2)": [63, 63, 76, 76, 90, 90, 98, 98, 110, 110, 115, 115, 129, 129, 179, 179, 186, 186, 232, 232, 243, 243, 273, 273, 291, 291, 306, 306, 353, 353, 447, 447, 589, 589, 608, 608]}, "dispersion_cm-1": {"(ζ, 0, 0)": {"ζ = 0": [0, 0, 0, 28, 72, 76, 80, 81, 96, 103, 108, 123, 128, 137, 142, 149, 150, 191, 196, 200, 240, 258, 289, 297, 300, 309, 317, 329, 333, 381, 421, 455, 566, 596, 617, 639], "ζ = 1/2*": [52, 72, 75, 78, 79, 80, 88, 92, 111, 115, 118, 121, 134, 135, 167, 174, 191, 194, 204, 216, 243, 250, 271, 277, 297, 298, 303, 327, 357, 373, 386, 487, 563, 564, 614, 622], "ζ = 1": [-27, 35, 59, 65, 70, 71, 75, 78, 83, 86, 106, 122, 128, 130, 133, 149, 153, 201, 205, 236, 238, 260, 273, 277, 286, 314, 318, 323, 331, 399, 420, 455, 570, 591, 624, 628]}, "(0, ζ, 0)": {"ζ = 0": [0, 0, 0, 28, 72, 76, 80, 81, 96, 103, 103, 120, 128, 137, 143, 149, 150, 191, 196, 209, 240, 255, 261, 289, 300, 309, 317, 320, 329, 381, 431, 455, 566, 596, 617, 639], "ζ = 1/2*": [-19, 23, 37, 50, 74, 74, 76, 82, 90, 92, 105, 121, 128, 136, 138, 149, 150, 198, 207, 214, 238, 257, 266, 288, 291, 313, 318, 322, 330, 388, 427, 455, 568, 594, 619, 635], "ζ = 1": [-27, 35, 59, 65, 70, 71, 75, 78, 83, 86, 106, 122, 128, 130, 133, 149, 153, 201, 205, 236, 238, 260, 273, 277, 286, 314, 318, 323, 331, 399, 420, 455, 570, 591, 624, 628]}, "(0, 0, ζ)": {"ζ = 0": [0, 0, 0, 31, 72, 76, 80, 81, 96, 96, 103, 120, 137, 142, 143, 149, 154, 193, 196, 200, 240, 255, 258, 289, 300, 309, 320, 329, 333, 381, 418, 455, 596, 617, 639, 665], "ζ = 5/24*": [-7, 17, 29, 44, 67, 79, 83, 83, 94, 96, 107, 119, 129, 139, 146, 149, 158, 196, 198, 198, 229, 247, 265, 288, 308, 311, 321, 326, 328, 369, 430, 457, 598, 615, 642, 663], "ζ = 1/4*": [-7, 21, 28, 52, 64, 81, 84, 85, 94, 96, 108, 119, 128, 137, 145, 148, 161, 195, 200, 201, 227, 243, 268, 288, 308, 314, 321, 324, 327, 365, 434, 458, 599, 615, 644, 662], "ζ = 1/2": [18, 18, 43, 43, 84, 84, 89, 89, 93, 93, 115, 115, 128, 128, 141, 141, 180, 180, 211, 211, 220, 220, 281, 281, 311, 311, 324, 324, 340, 340, 454, 454, 607, 607, 654, 654]}}, "density_of_states": {"bin_width_cm-1": 40, "percent_of_modes": [2, 13, 16, 12, 7, 7, 7, 10, 8, 2, 2, 3, 0, 0, 5, 6, 0], "percent_imaginary": 0.1}, "mean_frequency_cm-1": null, "zero_point_energy_meV_per_atom": null, "vibrational_entropy_J_per_K_mol_atoms": null, "isochoric_heat_capacity_J_per_K_mol_atoms": null}, "ground_state": {"method": "r²SCAN", "program": "our DFT code", "energy_above_hull_meV_per_atom": 95, "magnetic_order": "none"}, "notes_on_the_results": {"notes": ["There are imaginary modes at 1 of the 6 wavevectors that were calculated. The lowest calculated mode is 27i cm⁻¹ at the zone-boundary point q = (1, 0, 0) ≡ (0, 1, 0). It has 45% of its kinetic energy on Au, 29% on La, 14% on Sr and 12% on O, and moves the atoms mostly along c. So the crystal would distort at 0 K, unless zero-point motion prevents it. Heat can make such a structure stable, which harmonic phonons can't show.", "The sums over the modes don't count as values, since they need every mode to be real. With every imaginary mode taken as a real one of the same size, the sums over the zone give a mean frequency of 241 cm⁻¹, a zero-point energy of 44.8 meV per atom, and at 298 K an entropy of 29.5 and a heat capacity of 21.6 J/(K·mol of atoms). The lowest gap in the spectrum runs from 487 to 563 cm⁻¹."]}, "run_times": {"this_property": ["Our DFT code, r²SCAN single point, 15 runs (12 atoms, 80 k-points): 20 to 31 s each on 4 vCPUs, summing to 5.8 min.", "Our DFT code, r²SCAN single point, 41 runs (24 atoms, 40 k-points): 12 to 23 s each on 16 vCPUs, summing to 12 min.", "Our DFT code, r²SCAN DFPT permittivity and Born charges with their ground state (12 atoms, 81 k-points, further k-points of its own for the field's response): 12 s on 16 vCPUs (AMD EPYC).", "phonopy, phonon spectrum and thermal properties from given force constants (12 atoms): 3 s on 4 vCPUs (AMD EPYC).", "phonopy, phonon density of states from given force constants (12 atoms): 2 s on 4 vCPUs (AMD EPYC).", "phonopy, phonon dispersion from given force constants (12 atoms): 1 s on 4 vCPUs (AMD EPYC).", "Together these used 3.6 vCPU-hours."]}}